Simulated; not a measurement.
{"formula": "Tl2PbFeBr6", "space_group": "P-1", "property": "effective masses", "method": {"name": "r²SCAN+U+rVV10 without spin–orbit coupling or phonons, as the bare bands' conductivity masses, averaged over each edge's carriers at 300 K", "program": "The DFT code and BoltzTraP2 26.3.1", "known_error": "We have no test on magnets, whose masses depend strongly on the functional and the U."}, "notes": ["A carrier's mass is the harmonic mean over directions.", "The distance to the next band is the least at one k-point, among the states within 0.1 eV of the edge.", "Spin–orbit coupling on its heavy atoms can change the masses markedly.", "The moments are held in their order, which a real crystal may have lost at 300 K. Another order, even of nearly the same energy, can halve or double a heavy mass.", "These masses can depend strongly on the U, and with the same U two codes differed by a quarter in one of our tests. Real carriers in such a crystal may hop as small polarons, which are left out.", "The remaining notes are on the crystal's structure and ground state.", "In our tests on five chlorides and bromides, the gap in r²SCAN with a U was up to 1.5 eV too narrow.", "With spin–orbit coupling a gap in r²SCAN+U+rVV10 is usually too narrow, so it needn't be nearer the real one than the gap without.", "r²SCAN+U+rVV10 can choose the wrong magnetic order, or give one to a crystal that really has none.", "With a U, an order of the d orbitals can distort a crystal far more than it really does."], "caution": "The crystal's structure or ground state is in some doubt; see the notes after the results.", "structure": {"cell": {"a": 7.527, "b": 7.539, "c": 7.671, "alpha": 119.07, "beta": 91.36, "gamma": 117.1}, "sites": [["Tl", "2i", 0.2749, 0.506, 0.736], ["Pb", "1a", 0, 0, 0], ["Fe", "1f", 0.5, 0, 0.5], ["Br", "2i", 0.1726, 0.9436, 0.3109], ["Br", "2i", 0.299, 0.5255, 0.314], ["Br", "2i", 0.3455, 0.0261, 0.8126]], "relaxed_in": "r²SCAN+U+rVV10 (U = 2.5 eV on Fe)", "starting_structure": "a calculated one from the Alexandria database"}, "values": {"electron_mass_mₑ": 1.6, "electron_masses_by_direction_mₑ": {"at 10° from the normal to the ac plane": 1.3, "at 10° from c": 1.6, "at 7° from a": 1.9}, "electron_density_of_states_mass_mₑ": 2.1, "effective_density_of_conduction_states_at_300_K_per_cm3": 7.8e+19, "distance_to_the_next_conduction_band_of_its_spin_eV": 0.2, "hole_mass_mₑ": 2.9, "hole_masses_by_direction_mₑ": {"at 27° from the normal to the ac plane": 1.6, "at 6° from a": 3.0, "at 8° from the normal to the ab plane": 10}, "hole_density_of_states_mass_mₑ": 3.4, "effective_density_of_valence_states_at_300_K_per_cm3": 1.6e+20, "distance_to_the_next_valence_band_of_its_spin_eV": 0.0}, "ground_state": {"method": "r²SCAN+U+rVV10", "program": "dft", "energy_above_hull_meV_per_atom": 58, "magnetic_order": "antiferromagnetic"}, "notes_on_the_results": {"notes": ["The magnetic cell is twice as large as the crystal's primitive cell. That folds the bands, so the next band can be the same one, brought from another wavevector.", "The remaining notes are on the crystal's structure and ground state.", "The crystal's relaxation began in space group R3 with 10 atoms in the primitive cell, and didn't keep that symmetry."]}, "run_times": {"this_property": ["r²SCAN+U+rVV10 single point with band energies, 6 runs (20 atoms, 72 k-points, spin-polarised): from 57 s (bands at 2 k-points) to 14 min (bands at 282 k-points) on 16 vCPUs (Intel Xeon), summing to 32 min.", "BoltzTraP2, band interpolation and Boltzmann transport (20 atoms, 14 bands, 568 irreducible k-points): 6 s on 4 vCPUs (AMD EPYC).", "Together these used 8.6 vCPU-hours."]}}